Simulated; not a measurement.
{"formula": "Y2Ir4AlGe3", "space_group": "P-4m2", "property": "relaxed structure and formation energy", "method": {"name": "r²SCAN", "program": "our DFT code", "known_error": "On alloys and other crystals with few anions or none in our tests, it missed measured formation enthalpies by 0.05 eV per atom and volumes by 1.5% on average. Its competing phases and elements may have used any of our builds. Put on one zero, their energies agreed within 0.13 meV per atom in nine of ten, but about one magnetic run in fifty ended in another state."}, "notes": ["A learned potential took the relaxation's first steps, and DFT finished it. No distortion of lower symmetry was looked for, except any that an order of spins or orbitals brings, so the crystal may be unstable against one.", "The values with spin–orbit coupling rest on a further run, with no atom moved. All the others leave it out. In our tests on six compounds, our DFT code and VASP differed by 0.01 eV per atom on average in the coupling's effect on the formation energy.", "The hull is built from a list of measured and predicted phases of these elements, in the same method. Most of those were relaxed by a learned potential and then loosely by DFT, which in a few left the potential's cell as it was.", "In our tests the cohesive energies of 22 transition metals missed by 0.4 eV per atom on average, and a compound carries its elements' errors in proportion.", "The states at the Fermi level are averaged over about 0.1 eV.", "A label such as Ir1 counts that element's sites, in the structure's order.", "The formation energy is relative to hcp Y (ferromagnetic in r²SCAN, unlike the real metal; the moments lower that metal by about 40 meV per Y atom), fcc Ir, fcc Al and diamond Ge.", "Our list of phases has no other structure of this formula, so none was compared."], "structure": {"cell": {"a": 4.137, "c": 10.329}, "sites": [["Y", "2g", 0, 0.5, 0.2474], ["Ir", "1a", 0, 0, 0], ["Ir", "1b", 0.5, 0.5, 0], ["Ir", "2g", 0, 0.5, 0.6352], ["Al", "1c", 0.5, 0.5, 0.5], ["Ge", "1d", 0, 0, 0.5], ["Ge", "2g", 0, 0.5, 0.8688]], "relaxed_in": "r²SCAN", "before_relaxation": {"source": "a calculated one from the Alexandria database", "space_group": "P-4m2", "cell": {"a": 4.174, "c": 10.377}, "sites": [["Y", "2g", 0, 0.5, 0.2476], ["Ir", "1a", 0, 0, 0], ["Ir", "1b", 0.5, 0.5, 0], ["Ir", "2g", 0, 0.5, 0.634], ["Al", "1c", 0.5, 0.5, 0.5], ["Ge", "1d", 0, 0, 0.5], ["Ge", "2g", 0, 0.5, 0.868]]}}, "values": {"formation_energy_eV_per_atom": -0.895, "energy_above_hull_meV_per_atom": 64, "cohesive_energy_eV_per_atom": 6.09, "band_gap_eV": 0.0, "states_at_fermi_level_per_eV_per_atom": 0.6, "unenhanced_sommerfeld_coefficient_mJ_per_K2_per_mol_of_atoms": 1.42, "density_g_per_cm3": 11.19, "volume_Å3_per_atom": 17.68, "magnetic_order": "none", "formation_energy_with_spin_orbit_eV_per_atom": -0.883, "band_gap_with_spin_orbit_eV": 0.0, "states_at_fermi_level_with_spin_orbit_per_eV_per_atom": 0.53, "dimensions_of_bonding": 3, "is_polar": false, "nearest_neighbours_Å": {"Ir–Ge": 2.41, "Ir–Al": 2.5, "Y–Ge": 3.16}, "neighbours": {"Y": "6 Ge (4 at 3.16 and 2 at 3.33 Å), 8 Ir (4 at 3.17 and 4 at 3.29 Å) and 2 Al at 3.33 Å [1 more Ge at 3.91 Å]", "Ir1 and Ir2": "4 Ge at 2.47 Å, 4 Ir at 2.93 Å and 4 Y at 3.29 Å", "Ir3": "3 Ge (1 at 2.41 and 2 at 2.50 Å), 2 Al at 2.50 Å and 4 Y at 3.17 Å", "Al": "4 Ir at 2.50 Å, 4 Ge at 2.93 Å and 4 Y at 3.33 Å [distorted cuboctahedron]", "Ge1": "4 Ir at 2.50 Å, 4 Al at 2.93 Å and 4 Y at 3.33 Å [distorted cuboctahedron]", "Ge2": "5 Ir (1 at 2.41 and 4 at 2.47 Å) and 4 Y at 3.16 Å"}, "shortest_distances_of_other_pairs_Å": {"Ge–Ge": 3.99}, "lowest_mixture_of_other_formulas": [{"formula": "Y4Ir7Ge6", "space_group": "Im-3m", "share_of_atoms": 0.567, "formation_energy_eV_per_atom": -0.942, "structure_is_by_analogy": true}, {"formula": "IrAl", "space_group": "Pm-3m", "share_of_atoms": 0.2, "formation_energy_eV_per_atom": -1.037, "structure_is_from": "the Materials Project"}, {"formula": "YIrGe2", "space_group": "Immm", "share_of_atoms": 0.133, "formation_energy_eV_per_atom": -0.875, "structure_is_from": "the Materials Project"}, {"formula": "YIrGe", "space_group": "Pnma", "share_of_atoms": 0.1, "formation_energy_eV_per_atom": -1.017, "structure_is_from": "the Materials Project"}], "energy_above_that_mixture_meV_per_atom": 64}, "notes_on_the_results": {"notes": ["No lower state came from starting with parallel or opposed spins."]}, "run_times": {"relaxation_and_ground_state": ["The learned potential PET-MAD, first guess at the structure, which DFT may not use (10 atoms): 11 s on 4 vCPUs (AMD EPYC).", "Our DFT code, r²SCAN single point, 9 runs (10 atoms): from 11 s (216 k-points, light settings) to 35 s (196 k-points, spin-polarised, light settings) on 4 vCPUs (AMD EPYC), summing to 3.0 min.", "Our DFT code, r²SCAN single point, 3 runs (20 atoms, spin-polarised, light settings): from 16 s (98 k-points) to 36 s (108 k-points) on 16 vCPUs (AMD EPYC), summing to 68 s.", "Our DFT code, r²SCAN relaxation, 2 runs (10 atoms): 13 s (256 k-points, 6 steps) and 15 s (486 k-points, 5 steps) on 16 vCPUs (AMD EPYC).", "Our DFT code, r²SCAN single point with band energies (10 atoms, 256 k-points, bands at 126 k-points): 10 s on 16 vCPUs (AMD EPYC).", "Our DFT code, r²SCAN single point with density of states (10 atoms, 147 k-points, 1,176-point k-mesh for the density of states): 29 s on 4 vCPUs (AMD EPYC).", "Our DFT code, r²SCAN+SOC single point with density of states (10 atoms, 147 k-points, 1,176-point k-mesh for the density of states): 34 s on 16 vCPUs (AMD EPYC).", "Together these used 52 vCPU-minutes."]}}